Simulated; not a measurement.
{"formula": "NaBaY(BO3)2", "space_group": "R-3", "property": "effective masses", "method": {"name": "r²SCAN without spin–orbit coupling or phonons, as the bare bands' conductivity masses, averaged over each edge's carriers at 300 K", "program": "The DFT code and BoltzTraP2 26.3.1", "known_error": "In our tests against HSE06 with spin–orbit coupling, r²SCAN's mean masses were 8% off for the electrons of 12 semiconductors and 13% off for the holes of nine, which were mostly too light."}, "notes": ["A carrier's mass is the harmonic mean over directions.", "The distance to the next band is the least at one k-point, among the states within 0.1 eV of the edge.", "Values are capped at 50 mₑ. A heavier mass is only rough, and the interpolation's noise can make it far too light.", "Coordinates of k are in the reciprocal axes of the conventional cell.", "The remaining notes are on the crystal's structure and ground state.", "The gap in r²SCAN is typically 20 to 30% too narrow, by our tests."], "structure": {"cell": {"a": 5.345, "c": 35.929}, "sites": [["Na", "6c", 0, 0, 0.1172], ["Ba", "6c", 0, 0, 0.3984], ["Y", "3a", 0, 0, 0], ["Y", "3b", 0, 0, 0.5], ["B", "6c", 0, 0, 0.2062], ["B", "6c", 0, 0, 0.294], ["O", "18f", 0.0421, 0.4609, 0.8727], ["O", "18f", 0.0369, 0.5166, 0.3729]], "relaxed_in": "r²SCAN", "starting_structure": "a calculated one from the Materials Project"}, "values": {"electron_mass_mₑ": 0.53, "electron_masses_by_direction_mₑ": {"in the ab plane": 0.6, "along c": 0.44}, "electron_density_of_states_mass_mₑ": 0.53, "effective_density_of_conduction_states_at_300_K_per_cm3": 9.7e+18, "conduction_bottom_at": "Γ", "distance_to_the_next_conduction_band_eV": 1.0, "hole_mass_mₑ": 2.5, "hole_masses_by_direction_mₑ": {"in the ab plane": 1.7, "along c": "over 50"}, "hole_density_of_states_mass_mₑ": 3.1, "effective_density_of_valence_states_at_300_K_per_cm3": 1.4e+20, "valence_top_at": "zone-boundary point k = (0, 0, 1.5)", "distance_to_the_next_valence_band_eV": 0.02}, "ground_state": {"method": "r²SCAN", "program": "dft", "energy_above_hull_meV_per_atom": 12, "magnetic_order": "none"}, "notes_on_the_results": {"notes": ["The valence band comes within 0.02 eV of its top at Γ too.", "Holes, whose edge lies at the zone-boundary point k = (0, 0, 1.5): 1.69 mₑ in the ab plane and 270 along c, with a harmonic mean of 2.52. Their band comes within 0.02 eV of that edge at Γ, where the gap counts as direct. Their density-of-states mass, with all bands and valleys, is 3.13 mₑ. At the edge's own wavevector, the next band lies 0.09 eV lower. Among the states within 0.1 eV of the edge, that vertical distance falls to about 0.02 eV."]}, "run_times": {"this_property": ["r²SCAN single point with band energies, 5 runs (22 atoms, 49 k-points): from 8 s (bands at 42 k-points) to 39 s (bands at 148 k-points) on 16 vCPUs, summing to 83 s.", "BoltzTraP2, band interpolation and Boltzmann transport (22 atoms, 5 bands, 231 irreducible k-points): 5 s on 4 vCPUs (AMD EPYC).", "Together these used 22 vCPU-minutes."]}}